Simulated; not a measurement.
{"formula": "La2O2(CN2)", "space_group": "P-3m1", "property": "lattice thermal conductivity", "of": {"temperature_K": 600}, "method": {"name": "the phonons' Boltzmann equation with three-phonon, four-phonon and isotope scattering, and wave-like tunnelling between branches, on forces from r²SCAN", "program": "The DFT code, phono3py 4.13 and FourPhonon 1.3, with our own scripts for the force constants", "known_error": "In our tests near 300 K, some in PBEsol, crystals that were too anharmonic for this method or had imaginary modes came out at 0.3 to 4 times the measured value."}, "notes": ["The crystal is taken as perfectly ordered, and any mixing of its elements on one kind of site, as in a solid solution, would usually lower the conductivity, and greatly if their masses differ widely.", "Wavevectors q are in the reciprocal axes of the conventional cell.", "The remaining notes are on the crystal's structure and ground state.", "The gap in r²SCAN is typically 20 to 30% too narrow, by our tests."], "caution": "Some of these results are doubtful; see the notes after them.", "structure": {"cell": {"a": 3.999, "c": 8.404}, "sites": [["La", "2d", "1/3", "2/3", 0.3173], ["C", "1a", 0, 0, 0], ["O", "2d", "1/3", "2/3", 0.6034], ["N", "2c", 0, 0, 0.1462]], "relaxed_in": "r²SCAN", "starting_structure": "a calculated one, made by putting other elements into a structure from the Materials Project or the Crystallography Open Database and relaxing it with the learned potential PET-OMat"}, "values": {"conductivity_W_per_m_K": null}, "ground_state": {"method": "r²SCAN", "program": "dft", "energy_above_hull_meV_per_atom": 0, "magnetic_order": "none"}, "notes_on_the_results": {"notes": ["The conductivity isn't settled, since at 600 K the calculated widths of its phonons are on average 14.0% of their frequencies, and we trust this perturbation theory only up to 8%. Without four-phonon scattering, whose calculated rates are unsure once they are so high, the mean width would be 7.2%. The fitted force constants give no imaginary phonon.", "The solution itself came to 3.42 W/(m K), as a mean over directions. That and the figures below may be far off, and count as no values. In our tests, crystals that were too anharmonic mostly came out at 0.4 to 0.9 times their measured conductivities, but CuI at 4 times. The force constants were fitted to the forces in 114 randomly displaced supercells, with Born charges found by perturbation theory with r²SCAN.", "By direction, the solution came to 3.69 W/(m K) in the plane of a and b, and 2.89 along c.", "The heat capacity is 2.22 MJ/(m³ K). In displacements as large as classical thermal motion's, the cubic forces are 23% of the harmonic ones. The strongest bonds set that figure, which says little of a loosely held atom. Over all the modes, most of which carry little heat, the phonons' widths are on average 14.0% of their frequencies, and would be 7.2% without four-phonon scattering. Four-phonon collisions make 30% of the scattering of those that carry the heat.", "Half of the heat is carried by phonons below 72 cm⁻¹, and nine tenths below 152, in a spectrum that reaches 2181 and whose widest gap runs from 1314 to 2018. Half is carried by free paths of over 9.3 nm, in modes that hold 2.7% of the heat capacity. Half is carried by phonons that are faster than 2.8 km/s, and half by those that live longer than 3.5 ps. These medians follow whichever modes still carry the heat, so more scattering can raise them.", "By frequency, in steps of 25 cm⁻¹ from zero, the shares of the heat are 5, 24, 22, 17, 12, 8, 4, 1 and 0%, with 5% above 225. By branch, counted from the lowest at each wavevector, the first 6 carry 20, 36, 21, 7, 8 and 2%, and the other 15 together 6%.", "These are the 8 modes with the largest shares of the heat on this mesh of 1,575 wavevectors, each with its number of equivalent wavevectors, its frequency, speed and lifetime, and their joint share: branch 3 at q = (1/15, 0, 0), ×6, 36 cm⁻¹, 5.5 km/s, 18 ps, 5.0%; branch 2 at q = (1/15, 0, 0), ×6, 19 cm⁻¹, 2.9 km/s, 32 ps, 2.3%; branch 2 at q = (0, 1/15, 1/7), ×6, 25 cm⁻¹, 3.0 km/s, 33 ps, 2.3%; branch 2 at q = (1/15, 0, 1/7), ×6, 26 cm⁻¹, 3.1 km/s, 29 ps, 2.1%; branch 2 at q = (1/15, 1/15, 1/7), ×12, 33 cm⁻¹, 2.9 km/s, 14 ps, 1.4%; branch 3 at q = (1/15, 1/15, 0), ×6, 61 cm⁻¹, 5.3 km/s, 7.3 ps, 1.4%; branch 2 at q = (1/15, 1/15, 0), ×6, 32 cm⁻¹, 2.9 km/s, 20 ps, 1.1%; branch 2 at q = (2/15, 0, 0), ×6, 36 cm⁻¹, 2.7 km/s, 24 ps, 1.1%. The modes nearest Γ also stand for the longer waves that the mesh misses, so their shares, and those of the lowest frequencies, depend on the mesh. The four-phonon rates are sampled at random, so the lifetime and share of a mode that is scattered mostly that way can be far off.", "It would be 64% higher without four-phonon scattering, the same with one isotope of each element, and 1% lower by relaxation times, which treat every collision as resisting the flow. The rise without four-phonon scattering is more than those collisions' share suggests, partly since it rests on modes with little other scattering, which are sampled coarsely. Tunnelling between modes gives 19% of it, or 0.66 W/(m K), which is left out of the shares of the heat above. Our own correction for the longest sound waves, which phono3py's mesh samples poorly, gives 6% of the conductivity. In grains of 100 nm, whose walls scatter every phonon, it is 2.97 W/(m K), or 87% as much. That includes 0.66 W/(m K) of tunnelling, which was calculated again with the walls' scattering added to the modes' widths. Of the heat in those grains, tunnelling aside, half is carried below 82 cm⁻¹ and nine tenths below 160, and the lowest three branches carry 74%. With tunnelling, the conductivity within such a grain is 3.14 W/(m K) along a, 3.14 along b and 2.61 along c. Tunnelling isn't calculated again for the mean values without four-phonon scattering and with one isotope of each element, but is held at 0.66 W/(m K).", "By the fitted force constants, the lowest optical mode at Γ is 90 cm⁻¹, moving the atoms mostly perpendicular to c, with 89% of its kinetic energy on La; and the lowest mode of the waves that double the cell, at A, is 12 cm⁻¹, moving the atoms mostly perpendicular to c, with 82% of its kinetic energy on La. Under 40 cm⁻¹ the fit can be off by tens of cm⁻¹, and can hide a weak instability. A mode can be low because its atoms are heavy, so these shares needn't show which atom is held most loosely.", "At 600 K its phonons are strongly damped. Heat then also shifts their frequencies, which is left out, and can change the value by a third or more.", "In its harmonic spectrum, by frozen waves, a mode at Γ or on the zone's boundary is too soft, beside the calculation's noise, to be sure of its frequency or that it's real."]}, "run_times": {"this_property": ["Drawing of randomly displaced supercells: 1 s on 4 vCPUs (AMD EPYC).", "r²SCAN single point, 118 runs: from 8 s (21 atoms, 2×2×2 k-mesh) to 25 s (35 atoms, 2×2×2 k-mesh) on 4 vCPUs (AMD EPYC), summing to 29 min.", "r²SCAN DFPT permittivity and Born charges with their ground state (7 atoms, 108 k-points, further k-points of its own for the field's response): 12 s on 4 vCPUs (AMD EPYC).", "phono3py and FourPhonon, phonon Boltzmann transport with three-phonon scattering and randomly sampled four-phonon processes, after a fit of force constants to given forces (7 atoms, 1,575 three-phonon q-points): 5.0 min on 16 vCPUs (AMD EPYC).", "Together these used 3.3 vCPU-hours."]}}